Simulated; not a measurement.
{"formula": "Cr2C", "space_group": "R-3m", "property": "relaxed structure and formation energy", "method": {"name": "r²SCAN", "program": "dft", "known_error": "On alloys and other crystals with few anions or none in our tests, it missed measured formation enthalpies by 0.05 eV per atom and volumes by 1.5% on average. Its competing phases and elements may have used any of our builds. Put on one zero, their energies agreed within 0.13 meV per atom in nine of ten, but about one magnetic run in fifty ended in another state."}, "notes": ["A learned potential took the relaxation's first steps, and DFT finished it. No distortion of lower symmetry was looked for, except any that an order of spins or orbitals brings, so the crystal may be unstable against one.", "The hull is built from a list of measured and predicted phases of these elements, in the same method. Most of those were relaxed by a learned potential and then loosely by DFT, which in a few left the potential's cell as it was.", "In our tests the cohesive energies of 22 transition metals missed by 0.4 eV per atom on average, and a compound carries its elements' errors in proportion.", "r²SCAN puts the magnetic metals Cr, Fe and Co too low in energy beside many of their compounds, so one that has been made can seem unstable, most of all where that element is among its competing phases. In our tests, the formation energies of CoSb, Co₂P, Zr₂Co, HfCo₂, FeGe, FeSi and Cr₃Si lay about 0.1 to 0.2 eV per atom above measured ones, but those of Pt's alloys with Cr or Fe (CrPt₃, FePt, FePt₃ and Fe₃Pt) lay about as far below.", "r²SCAN can choose the wrong magnetic order, or give one to a crystal that really has none."], "caution": "Some of these results are doubtful; see the notes after them.", "structure": {"cell": {"a": 2.954, "c": 13.031}, "sites": [["Cr", "6c", 0, 0, 0.2519], ["C", "3a", 0, 0, 0]], "relaxed_in": "r²SCAN", "before_relaxation": {"source": "a calculated one from the Alexandria database", "space_group": "R-3m", "cell": {"a": 2.797, "c": 13.098}, "sites": [["Cr", "6c", 0, 0, 0.2487], ["C", "3a", 0, 0, 0]]}}, "values": {"formation_energy_eV_per_atom": 0.067, "energy_above_hull_meV_per_atom": 71, "cohesive_energy_eV_per_atom": 4.8, "band_gap_eV": 0.11, "gap_is_direct": true, "least_direct_gap_eV": 0.11, "density_g_per_cm3": 5.87, "volume_Å3_per_atom": 10.94, "magnetic_order": "antiferromagnetic", "kind_of_order_is_decided_in_this_method": true, "net_moment_μB_per_formula_unit": 0.0, "dimensions_of_bonding": 3, "is_polar": false, "nearest_neighbours_Å": {"Cr–C": 2.01}, "neighbours": {"Cr": "3 C at 2.01 Å and 12 Cr (3 at 2.72, 3 at 2.80 and 6 at 2.95 Å)", "C": "6 Cr at 2.01 Å [CCr₆ octahedron, angles 85 to 95°]"}, "lowest_mixture_of_other_formulas": [{"formula": "Cr3C2", "space_group": "Pnma", "share_of_atoms": 0.833, "formation_energy_eV_per_atom": -0.004, "structure_is_from": "the Materials Project"}, {"formula": "Cr", "share_of_atoms": 0.167}], "energy_above_that_mixture_meV_per_atom": 71}, "notes_on_the_results": {"notes": ["Through its 3 C, Cr shares edges with 3 Cr, and corners with 9 Cr (Cr–C–Cr 95 to 180°).", "The formation energy is relative to antiferromagnetic bcc Cr and graphite.", "Another structure of this formula, one built by analogy with a form of V₂C, in space group Pbcn, lies 65 meV per atom below the crystal. That structure has a formation energy of 0.002 eV per atom and 10.6 Å³ per atom, and is listed with 12 atoms in its primitive cell. On its own mesh of k-points, that structure's gap is zero in r²SCAN.", "The band gap is direct, at the zone-boundary point k = (0, 0, 1.5). Here k is in the reciprocal axes of the conventional cell.", "Calculated moments can open a gap as narrow as this crystal's in one that is really a metal, as r²SCAN's do in TaSe₂, though a real gap may also be wider."]}, "run_times": {"relaxation_and_ground_state": ["The learned potential PET-OMat, first guess at the structure, which DFT may not use (3 atoms): 9 s on 4 vCPUs (AMD EPYC).", "r²SCAN single point, 32 runs: from 5 s (3 atoms, 1,323 k-points, light settings) to 30 s (6 atoms, 800 k-points, spin-polarised, light settings) on 4 vCPUs (Intel Xeon), summing to 7.2 min.", "r²SCAN single point, 3 runs (spin-polarised): from 11 s (6 atoms, 1,617 k-points) to 18 s (12 atoms, 400 k-points, light settings) on 16 vCPUs, summing to 44 s.", "r²SCAN relaxation, 11 runs (3 atoms): from 9 s (1,323 k-points, 2 steps) to 49 s (1,323 k-points, spin-polarised, 8 steps) on 4 vCPUs (Intel Xeon), summing to 4.8 min.", "r²SCAN relaxation, 8 runs: from 9 s (6 atoms, 640 k-points, spin-polarised, 2 steps) to 26 s (6 atoms, 756 k-points, spin-polarised, 9 steps) on 16 vCPUs, summing to 2.1 min.", "r²SCAN single point with band energies, 3 runs (3 atoms, 1,323 k-points, spin-polarised): from 14 s (bands at 19 k-points) to 29 s (bands at 398 k-points) on 4 vCPUs (Intel Xeon), summing to 58 s.", "Together these used 98 vCPU-minutes."]}}